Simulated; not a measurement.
{"formula": "Zr3SnN", "space_group": "Cmcm", "property": "electric field gradients and quadrupole couplings", "method": {"name": "r²SCAN", "program": "dft", "known_error": "In our tests on 74 crystals, 83 quadrupole couplings of various elements lay typically 10% from the measured ones, and within 25% four times in five, though small ones can be far off."}, "notes": ["The gradients are for atoms at rest. Vzz is the tensor's principal value of largest size. A coupling is the size of eQVzz/h, for the isotope's tabulated quadrupole moment Q (Stone, IAEA, INDC(NDS)-0833, 2021). A site's number counts its element's sites in the structure's order.", "Spin–orbit coupling is left out, which can move the gradients at and beside Sn. In our tests it moved some heavy elements' by next to nothing, and Bi's in Bi₂Se₃ by over half."], "caution": "Some of these results are doubtful; see the notes after them.", "values": {"sites": {"Zr1": {"Vzz_1e21_V_per_m2": 13.0, "asymmetry": 0.08, "isotope": "91Zr", "quadrupole_coupling_size_MHz": 55.5, "highest_NQR_line_MHz": 16.6}, "Zr2": {"Vzz_1e21_V_per_m2": 3.84, "asymmetry": 0.46, "isotope": "91Zr", "quadrupole_coupling_size_MHz": 16.3, "highest_NQR_line_MHz": 4.72}, "Sn": {"Vzz_1e21_V_per_m2": 13.4, "asymmetry": 0.58}, "N": {"Vzz_1e21_V_per_m2": -0.69, "asymmetry": 0.87, "Vzz_axis": "at 64° to its shortest bond (to Zr)", "isotope": "14N", "quadrupole_coupling_size_MHz": 0.343, "highest_NQR_line_MHz": 0.332}}}, "structure": {"cell": {"a": 3.47, "b": 11.777, "c": 8.99}, "sites": [["Zr", "4c", 0, 0.0429, 0.25], ["Zr", "8f", 0, 0.378, 0.0411], ["Sn", "4c", 0, 0.7476, 0.25], ["N", "4a", 0, 0, 0]], "relaxed_in": "r²SCAN", "starting_structure": "a calculated one from the Alexandria database"}, "ground_state": {"method": "r²SCAN", "program": "dft", "energy_above_hull_meV_per_atom": 0, "magnetic_order": "none"}, "notes_on_the_results": {"notes": ["By Löwdin's projections, N's p orbital along the axis of Vzz holds 1.42 electrons, and the two across it 1.38 each on average. These counts move charge from anions to cations, so they compare only between sites with like neighbours, and to about 0.03 electron. In our tests an imbalance of under 0.2 electron followed the gradient poorly.", "At Zr1, Zr2 and Sn, a coarser mesh of k-points may change the gradient by up to a quarter, or by 0.04 × 10²¹ V/m² where it is small.", "Where the asymmetry is near 1, Vzz's sign and axis say little."]}, "run_times": {"this_property": ["r²SCAN single point with electric field gradients, 2 runs (10 atoms): 14 s (1,080 k-points) and 22 s (2,304 k-points) on 16 vCPUs (AMD EPYC).", "r²SCAN single point (10 atoms, 576 k-points): 34 s on 4 vCPUs (AMD EPYC).", "Together these used 12 vCPU-minutes."]}}